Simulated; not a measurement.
{"formula": "Fe(BF4)F", "space_group": "C2/c", "property": "relaxed structure and formation energy", "method": {"name": "r²SCAN+U (U = 2.5 eV on Fe)", "program": "dft", "known_error": "On oxides and halides with a U in our tests, it missed measured formation enthalpies by 0.03 eV per atom and volumes by 1% on average. Its competing phases and elements may have used any of our builds. Put on one zero, their energies agreed within 0.13 meV per atom in nine of ten, but about one magnetic run in fifty ended in another state."}, "notes": ["A learned potential took the relaxation's first steps, and DFT finished it. No distortion of lower symmetry was looked for, except any that an order of spins or orbitals brings, so the crystal may be unstable against one.", "The hull is built from a list of measured and predicted phases of these elements, in the same method. Most of those were relaxed by a learned potential and then loosely by DFT, which in a few left the potential's cell as it was.", "The energies of the metals with a U, and of O₂, F₂ and Cl₂, each have a shift that is fitted to measured formation enthalpies.", "In our tests on fluorides of Cr and Co, the method favoured the metal's higher valence by about 0.2 eV per metal atom, which bears on the energy above the hull.", "A label such as F1 counts that element's sites, in the structure's order.", "The formation energy is relative to Fe's fitted energy, α-rhombohedral B and F₂'s fitted energy.", "In our tests on five chlorides and bromides, the gap in r²SCAN with a U was up to 1.5 eV too narrow. We have tested no fluoride, whose gap may be several eV too narrow.", "r²SCAN+U can choose the wrong magnetic order, or give one to a crystal that really has none."], "caution": "Some of these results are doubtful; see the notes after them.", "structure": {"cell": {"a": 6.954, "b": 8.123, "c": 7.227, "beta": 116.09}, "sites": [["Fe", "4a", 0, 0, 0], ["B", "4e", 0, 0.3404, 0.25], ["F", "4e", 0, 0.9189, 0.25], ["F", "8f", 0.0868, 0.2407, 0.147], ["F", "8f", 0.1614, 0.4396, 0.3931]], "relaxed_in": "r²SCAN+U (U = 2.5 eV on Fe)", "before_relaxation": {"source": "a calculated one from the Alexandria database", "space_group": "C2/c", "cell": {"a": 7.215, "b": 8.1, "c": 7.39, "beta": 116.4}, "sites": [["Fe", "4a", 0, 0, 0], ["B", "4e", 0, 0.3501, 0.25], ["F", "4e", 0, 0.921, 0.25], ["F", "8f", 0.0678, 0.2491, 0.1339], ["F", "8f", 0.1652, 0.4511, 0.3808]]}}, "values": {"formation_energy_eV_per_atom": -2.853, "energy_above_hull_meV_per_atom": 5, "band_gap_eV": 3.96, "gap_is_direct": true, "least_direct_gap_eV": 3.96, "density_g_per_cm3": 2.93, "volume_Å3_per_atom": 13.1, "magnetic_order": "antiferromagnetic", "kind_of_order_is_decided_in_this_method": true, "net_moment_μB_per_formula_unit": 0.0, "dimensions_of_bonding": 3, "is_polar": false, "nearest_neighbours_Å": {"B–F": 1.4, "Fe–F": 1.92}, "neighbours": {"Fe": "6 F (2 at 1.92, 2 at 2.18 and 2 at 2.19 Å, the nearest two 180° apart) [FeF₆ octahedron, uneven bonds]", "B": "4 F at 1.40 Å", "F1": "2 Fe at 1.92 Å (140° apart)", "F2": "1 B at 1.40 Å and 1 Fe at 2.18 Å (B–F–Fe 133°)", "F3": "1 B at 1.40 Å and 1 Fe at 2.19 Å (B–F–Fe 141°)"}, "shortest_distances_of_other_pairs_Å": {"Fe–Fe": 3.61}, "lowest_mixture_of_other_formulas": [{"formula": "Fe(BF4)2", "space_group": "C2/m", "share_of_atoms": 0.786, "formation_energy_eV_per_atom": -2.887, "structure_is_from": "Alexandria"}, {"formula": "FeF2", "space_group": "P4_2/mnm", "share_of_atoms": 0.214, "formation_energy_eV_per_atom": -2.537, "structure_is_from": "the Materials Project"}], "energy_above_that_mixture_meV_per_atom": -41}, "notes_on_the_results": {"notes": ["Through its 6 F, Fe shares corners with 2 Fe (Fe–F–Fe 140°) and 4 B. Through its 4 F, B shares corners with 4 Fe.", "The crystal lies 5 meV per atom above another structure of this formula, one from our own calculations in space group P4/n. That structure has a formation energy of −2.858 eV per atom and 11.6 Å³ per atom, and is listed with 14 atoms in its primitive cell. On its own mesh of k-points, that structure's gap is 4.0 eV in r²SCAN+U (a full calculation may find another magnetic order, and a gap that differs by about 1 eV).", "Occupations of the d shells' natural orbitals, out of 1 for each spin, with U = 2.5 eV on Fe: Fe, majority 1.00 × 4, 0.99 and minority 1.00, 0.10, 0.04, 0.03 × 2.", "The electrons with a U may settle in several states, and this is the lowest that a search found in this cell.", "The band gap is direct, at the zone-boundary point k = (0.5, 0.5, −0.5). The conduction bands are as low at the zone-boundary point k = (1, 0, −0.5), to within 0.01 eV. Here k is in the reciprocal axes of the conventional cell."]}, "run_times": {"relaxation_and_ground_state": ["The learned potential PET-OMat, first guess at the structure, which DFT may not use (14 atoms): 9 s on 4 vCPUs (AMD EPYC).", "r²SCAN+U single point, 7 runs (14 atoms): from 6 s (63 k-points, light settings) to 20 s (48 k-points, spin-polarised) on 4 vCPUs, summing to 90 s.", "r²SCAN+U single point, 9 runs (spin-polarised, light settings): from 6 s (14 atoms, 30 k-points) to 12 s (28 atoms, 32 k-points) on 16 vCPUs (AMD EPYC), summing to 81 s.", "r²SCAN+U single point, 3 runs (14 atoms, spin-polarised): from 3 s (30 k-points, light settings) to 4 s (243 k-points) on one H100 GPU, summing to 10 s.", "r²SCAN+U search for the lowest filling of the orbitals, 2 runs (14 atoms, 18 k-points, spin-polarised, light settings): 9 to 44 s each on 4 vCPUs.", "r²SCAN+U relaxation (14 atoms, 48 k-points, spin-polarised, 9 steps): 16 s on 16 vCPUs (AMD EPYC).", "r²SCAN+U relaxation (14 atoms, 243 k-points, spin-polarised, 4 steps): 4 s on one H100 GPU.", "r²SCAN+U single point with band energies, 2 runs (14 atoms, 243 k-points, spin-polarised): 16 s (bands at 151 k-points) and 45 s (bands at 73 k-points) on 16 vCPUs.", "Together these used 52 vCPU-minutes and 14 s of an H100."]}}